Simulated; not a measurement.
{"material": "amorphous Ta₂O₅ on monolayer WS₂", "family": "amorphous insulators on monolayer channels", "design": {"channel": "WS2", "host": "Ta", "guest": null, "share": 0.4, "nitrogen": 0}, "what": "one periodic stack of amorphous Ta₂O₅ and monolayer WS₂, with two interfaces", "formula": "Ta30W12H8O79S24", "method": "A stack is periodic, with one perfect trigonal prismatic sheet of 12 formula units between the two faces of a film of the insulator. The film was melted and quenched alone by the learned potential PET-MAD, with every mass set to 25 u, and four hydrogens on each face, which extra anions balance (two H₂O in an oxide). Restraints kept it within 21 Å, the anions apart, and each hydrogen on an anion near its face. That potential, with D3's dispersion, laid the sheet on the film and set the stack's height. Then r²SCAN+rVV10 relaxed its atoms for up to about eight steps at Γ, and r²SCAN at one other k-point lined up the sheet and the film's middle by the potentials at their atoms. The insulator's edges are medians over 6 cells of the glass alone, which PET-MAD quenched and r²SCAN relaxed. They are from PBE0 with 1/ε∞ of exact exchange, in one snapshot of PET-MAD's zero-point and 300 K vibrations. The sheet is cut from the 2H crystal, as r²SCAN+rVV10 relaxes that. Its edges are the free sheet's in HSE06, each moved as spin–orbit coupling moves r²SCAN's. The code is our DFT code, but for the crystal, the spin–orbit shifts and the glass's ε∞, which are VASP's.", "check_against_measurements": {"summary": "This method failed its check, against 20 barriers for holes by photoemission on MoS₂ and WS₂ of one or more layers. A change of insulator was 1.31 eV off (root mean square), where 0.5 was allowed and predicting no change gives 1.28. The values were 1.0 eV off, and the worst, one each of TiO₂ and ZnO, 2.5 eV. Three changes of channel on silica were 0.95 eV off, against 0.57. Six conduction edges by internal photoemission were from 0.4 eV too low to 1.4 eV too high. These figures are from before hydrogen was tethered to the anions in the melt. The channel's gap, which the barrier for electrons subtracts, is unchecked, as are the density, the permittivity and the bonds.", "properties": {}}, "caveats": ["The barriers rest on the dipoles of the film's faces, which the potential and the assumed amount of hydrogen set, and the standard errors leave that out. The potential feels no long-range field, and nothing keeps a film unpolarised. So a stack's barriers are for the film's middle, between faces whose own can differ by 2 eV. An insulator that is grown on a sheet may meet it quite differently, and its screening of the sheet's gap isn't included.", "A stack has a gap if r²SCAN gives it over 0.3 eV at its one k-point. The others are averaged in, and the mean is unsound if they are the majority.", "By our own rule, a cell is partly crystallised if its cations' strongest Bragg peak is over half a perfect crystal's. Glassy ones have 0.15 to 0.4 of it, and some lie between.", "The hybrid's gaps of these glasses can miss those of real films by about 2 eV either way. Silica's is 9.9 eV against a measured 8.9 (Afanas'ev and Stesmans, 2000).", "The quick quench leaves defects in some films, such as molecules of water, or silicon with under four anions."], "this_stack": {"electron_barrier_ev": 0.994, "hole_barrier_ev": 2.595, "r2scan_gap_at_one_k_point_ev": 2.393}, "mean_of_all_stacks": {"electron_barrier_ev": 0.721, "hole_barrier_ev": 2.868, "percent_with_a_gap": 100.0}, "partly_crystallised": false, "strongest_bragg_peak_of_the_cations": 0.293, "closest_pair_across_without_hydrogen": {"atoms": "S–O", "angstrom": 3.17}, "hydrogens_on_no_anion": 0, "oxygens_with_two_or_more_hydrogens": 1, "quench_ps": 13.8, "structure_from_learned_potential": {"lattice_angstrom": [[10.97, 0.0, 0.0], [-5.485, 9.5, 0.0], [0.0, 0.0, 25.826]], "sites_fractional": [["W", 0.1718, 0.6597, 0.0527], ["S", 0.8399, 0.3273, 0.9929], ["S", 0.8381, 0.3272, 0.113], ["W", 0.3387, 0.9938, 0.0521], ["S", 0.0063, 0.6592, 0.9914], ["S", 0.0056, 0.6612, 0.1126], ["W", 0.1724, 0.1597, 0.0524], ["S", 0.8382, 0.827, 0.9911], ["S", 0.8405, 0.8267, 0.1111], ["W", 0.3387, 0.4935, 0.0528], ["S", 0.0058, 0.161, 0.9923], ["S", 0.005, 0.1589, 0.1131], ["W", 0.5054, 0.8266, 0.0525], ["S", 0.171, 0.4913, 0.9932], ["S", 0.1726, 0.4945, 0.1136], ["W", 0.5056, 0.3266, 0.0523], ["S", 0.1731, 0.9945, 0.9912], ["S", 0.1716, 0.9925, 0.1125], ["W", 0.672, 0.6598, 0.0519], ["S", 0.3388, 0.3274, 0.9921], ["S", 0.339, 0.327, 0.1129], ["W", 0.8391, 0.9935, 0.052], ["S", 0.5043, 0.6599, 0.9919], ["S", 0.5063, 0.6609, 0.1127], ["W", 0.6716, 0.1597, 0.0524], ["S", 0.339, 0.8267, 0.9921], ["S", 0.3388, 0.8271, 0.1129], ["W", 0.8387, 0.4943, 0.0523], ["S", 0.5061, 0.1602, 0.9918], ["S", 0.5055, 0.16, 0.1128], ["W", 0.0064, 0.8268, 0.0513], ["S", 0.6718, 0.4933, 0.9916], ["S", 0.6721, 0.4945, 0.1127], ["W", 0.0057, 0.3264, 0.0534], ["S", 0.6716, 0.9929, 0.9921], ["S", 0.6726, 0.9933, 0.1127], ["O", 0.2408, 0.623, 0.8924], ["O", 0.3513, 0.1591, 0.3845], ["O", 0.5863, 0.4132, 0.3371], ["O", 0.4939, 0.4193, 0.4396], ["O", 0.034, 0.7694, 0.409], ["Ta", 0.5349, 0.2949, 0.3949], ["Ta", 0.4969, 0.7617, 0.3413], ["O", 0.6618, 0.7816, 0.7407], ["O", 0.3673, 0.0454, 0.7409], ["O", 0.383, 0.8619, 0.6713], ["O", 0.4366, 0.8387, 0.5545], ["O", 0.8622, 0.8785, 0.4647], ["Ta", 0.1893, 0.0206, 0.5298], ["O", 0.6479, 0.5787, 0.6638], ["O", 0.3332, 0.6718, 0.746], ["O", 0.9392, 0.6562, 0.3073], ["Ta", 0.7047, 0.7689, 0.6539], ["Ta", 0.1473, 0.7258, 0.3118], ["Ta", 0.3544, 0.7333, 0.6173], ["O", 0.0772, 0.032, 0.5822], ["O", 0.6709, 0.5803, 0.8327], ["O", 0.233, 0.5869, 0.5566], ["O", 0.6985, 0.2959, 0.8475], ["O", 0.7632, 0.7564, 0.3624], ["O", 0.9002, 0.5756, 0.8034], ["O", 0.1644, 0.0951, 0.6861], ["O", 0.7341, 0.9495, 0.8262], ["O", 0.5273, 0.7457, 0.2726], ["O", 0.1, 0.6337, 0.4811], ["Ta", 0.2088, 0.4628, 0.7198], ["O", 0.5895, 0.2732, 0.4704], ["O", 0.4904, 0.2797, 0.6852], ["Ta", 0.3919, 0.865, 0.4836], ["O", 0.0816, 0.5639, 0.364], ["O", 0.8335, 0.1705, 0.8907], ["Ta", 0.3397, 0.2112, 0.7376], ["O", 0.7498, 0.2904, 0.6376], ["Ta", 0.7331, 0.1921, 0.4498], ["O", 0.3602, 0.1867, 0.5344], ["O", 0.7555, 0.7932, 0.5822], ["Ta", 0.839, 0.9423, 0.4005], ["O", 0.4985, 0.6827, 0.8341], ["O", 0.9112, 0.1512, 0.6113], ["O", 0.5964, 0.3781, 0.5867], ["O", 0.4849, 0.3079, 0.7913], ["O", 0.1393, 0.0375, 0.4644], ["O", 0.3868, 0.7142, 0.4492], ["Ta", 0.3102, 0.6386, 0.8236], ["O", 0.7172, 0.9653, 0.6698], ["O", 0.3238, 0.3764, 0.7296], ["Ta", 0.6659, 0.4067, 0.6554], ["O", 0.8915, 0.821, 0.7963], ["O", 0.7361, 0.4345, 0.736], ["O", 0.5188, 0.0075, 0.8698], ["O", 0.1932, 0.4577, 0.7998], ["O", 0.2404, 0.4367, 0.4626], ["Ta", 0.531, 0.3696, 0.5187], ["O", 0.1791, 0.0828, 0.7815], ["O", 0.8733, 0.5663, 0.6597], ["O", 0.0153, 0.0111, 0.3739], ["O", 0.9663, 0.7612, 0.5369], ["Ta", 0.214, 0.4187, 0.536], ["O", 0.8869, 0.379, 0.448], ["O", 0.6579, 0.9154, 0.3672], ["O", 0.3036, 0.9247, 0.4318], ["Ta", 0.7787, 0.7366, 0.5168], ["Ta", 0.6749, 0.4222, 0.8057], ["Ta", 0.0836, 0.1692, 0.6349], ["O", 0.2903, 0.8051, 0.8141], ["O", 0.7945, 0.5219, 0.3974], ["Ta", 0.3659, 0.8769, 0.744], ["Ta", 0.0254, 0.9419, 0.7426], ["Ta", 0.7638, 0.601, 0.3338], ["O", 0.3401, 0.779, 0.3397], ["O", 0.838, 0.106, 0.4279], ["Ta", 0.4365, 0.5629, 0.449], ["O", 0.6059, 0.6996, 0.4813], ["O", 0.0824, 0.7914, 0.7331], ["O", 0.0222, 0.3136, 0.5347], ["O", 0.1745, 0.6993, 0.2477], ["O", 0.7139, 0.5454, 0.5102], ["O", 0.6469, 0.206, 0.3868], ["O", 0.5196, 0.7272, 0.6344], ["O", 0.2225, 0.3133, 0.5967], ["Ta", 0.6965, 0.116, 0.839], ["O", 0.5505, 0.9535, 0.766], ["Ta", 0.1754, 0.9641, 0.3959], ["O", 0.0766, 0.2887, 0.6883], ["Ta", 0.6926, 0.7617, 0.8095], ["O", 0.166, 0.7298, 0.613], ["O", 0.2398, 0.8805, 0.5286], ["Ta", 0.9502, 0.5946, 0.7251], ["O", 0.9318, 0.4781, 0.5682], ["Ta", 0.7437, 0.0081, 0.7381], ["Ta", 0.8575, 0.2778, 0.5809], ["Ta", 0.9831, 0.5699, 0.4203], ["O", 0.6901, 0.5913, 0.2632], ["O", 0.7348, 0.1911, 0.5286], ["O", 0.5669, 0.0041, 0.4662], ["O", 0.7329, 0.8139, 0.2145], ["O", 0.7778, 0.1808, 0.7713], ["O", 0.4581, 0.5928, 0.3753], ["O", 0.1903, 0.9158, 0.3261], ["Ta", 0.0653, 0.6633, 0.5521], ["O", 0.2612, 0.554, 0.6559], ["O", 0.9279, 0.0479, 0.7471], ["O", 0.0465, 0.5027, 0.725], ["O", 0.8957, 0.8536, 0.6824], ["O", 0.4227, 0.4659, 0.5267], ["H", 0.6125, 0.7862, 0.2491], ["H", 0.7367, 0.7311, 0.2283], ["H", 0.5938, 0.5205, 0.2568], ["H", 0.8266, 0.8936, 0.2155], ["H", 0.8657, 0.2548, 0.9114], ["H", 0.4271, 0.9437, 0.854], ["H", 0.9268, 0.6659, 0.8192], ["H", 0.2395, 0.6943, 0.9138]]}, "structure_after_r2scan": {"lattice_angstrom": [[10.97, 0.0, 0.0], [-5.485, 9.5, 0.0], [0.0, 0.0, 25.826]], "sites_fractional": [["W", 0.1977, 0.6442, 0.0611], ["S", 0.8652, 0.3114, 0.0008], ["S", 0.8638, 0.3113, 0.1214], ["W", 0.3643, 0.9776, 0.0608], ["S", 0.0319, 0.6446, 0.9998], ["S", 0.0308, 0.6447, 0.1216], ["W", 0.1975, 0.1441, 0.0609], ["S", 0.864, 0.8112, 0.9998], ["S", 0.8648, 0.8105, 0.1212], ["W", 0.3642, 0.4777, 0.0611], ["S", 0.0311, 0.1445, 0.0003], ["S", 0.0307, 0.1435, 0.1219], ["W", 0.5305, 0.811, 0.061], ["S", 0.1978, 0.4772, 0.0005], ["S", 0.198, 0.4781, 0.1222], ["W", 0.5311, 0.311, 0.0607], ["S", 0.1981, 0.9782, 0.9999], ["S", 0.1974, 0.9771, 0.1215], ["W", 0.6976, 0.6442, 0.0606], ["S", 0.3641, 0.3111, 0.0001], ["S", 0.3645, 0.3107, 0.1216], ["W", 0.864, 0.9775, 0.0608], ["S", 0.5305, 0.6443, 0.0001], ["S", 0.5314, 0.6445, 0.1218], ["W", 0.6969, 0.1438, 0.0607], ["S", 0.3641, 0.8108, 0.0001], ["S", 0.364, 0.8111, 0.1219], ["W", 0.8645, 0.4787, 0.0606], ["S", 0.5308, 0.1443, 0.9998], ["S", 0.5309, 0.1443, 0.1216], ["W", 0.0312, 0.811, 0.0604], ["S", 0.6974, 0.4777, 0.9998], ["S", 0.6978, 0.4778, 0.1214], ["W", 0.0318, 0.3111, 0.0614], ["S", 0.6969, 0.9769, 1.0], ["S", 0.6974, 0.9781, 0.1215], ["O", 0.2144, 0.6135, 0.8867], ["O", 0.3457, 0.1637, 0.3806], ["O", 0.5806, 0.4164, 0.3321], ["O", 0.4865, 0.4221, 0.4366], ["O", 0.0312, 0.7759, 0.4045], ["Ta", 0.53, 0.3005, 0.3905], ["Ta", 0.4794, 0.7655, 0.3477], ["O", 0.6523, 0.7792, 0.7382], ["O", 0.354, 0.0453, 0.7338], ["O", 0.371, 0.8589, 0.6666], ["O", 0.4198, 0.8246, 0.547], ["O", 0.8524, 0.8815, 0.462], ["Ta", 0.18, 0.0204, 0.5261], ["O", 0.6377, 0.5801, 0.6616], ["O", 0.3111, 0.6707, 0.7429], ["O", 0.9251, 0.66, 0.3039], ["Ta", 0.6975, 0.7725, 0.6518], ["Ta", 0.1345, 0.7305, 0.3092], ["Ta", 0.3447, 0.7311, 0.6134], ["O", 0.0699, 0.0328, 0.5791], ["O", 0.6581, 0.5809, 0.8283], ["O", 0.2158, 0.5801, 0.5545], ["O", 0.6946, 0.3042, 0.8452], ["O", 0.7575, 0.7638, 0.3618], ["O", 0.8906, 0.5807, 0.7995], ["O", 0.1536, 0.0972, 0.6834], ["O", 0.725, 0.9549, 0.8209], ["O", 0.5245, 0.7603, 0.2793], ["O", 0.1, 0.6415, 0.4759], ["Ta", 0.1964, 0.4604, 0.7166], ["O", 0.5834, 0.2786, 0.4664], ["O", 0.4829, 0.2817, 0.6812], ["Ta", 0.3811, 0.8653, 0.4773], ["O", 0.0647, 0.5629, 0.3595], ["O", 0.8512, 0.1889, 0.8885], ["Ta", 0.3327, 0.2137, 0.7334], ["O", 0.7433, 0.2953, 0.6338], ["Ta", 0.7255, 0.1977, 0.4472], ["O", 0.3514, 0.1878, 0.5309], ["O", 0.7511, 0.7931, 0.5805], ["Ta", 0.8312, 0.9485, 0.3987], ["O", 0.4881, 0.6884, 0.8316], ["O", 0.8992, 0.1501, 0.6063], ["O", 0.5885, 0.3822, 0.5829], ["O", 0.4778, 0.3087, 0.7866], ["O", 0.1314, 0.0431, 0.4613], ["O", 0.3928, 0.7285, 0.4354], ["Ta", 0.2994, 0.6401, 0.8205], ["O", 0.7167, 0.9673, 0.6688], ["O", 0.3139, 0.3767, 0.724], ["Ta", 0.658, 0.4114, 0.6519], ["O", 0.8822, 0.823, 0.7939], ["O", 0.7274, 0.4371, 0.7321], ["O", 0.5289, 0.017, 0.868], ["O", 0.187, 0.4564, 0.7947], ["O", 0.2332, 0.4496, 0.4589], ["Ta", 0.5206, 0.3696, 0.5152], ["O", 0.1736, 0.0863, 0.7788], ["O", 0.8647, 0.5703, 0.6553], ["O", 0.0088, 0.0179, 0.3713], ["O", 0.9605, 0.765, 0.5316], ["Ta", 0.2007, 0.4159, 0.532], ["O", 0.8769, 0.3853, 0.4453], ["O", 0.6453, 0.9192, 0.3709], ["O", 0.2938, 0.9304, 0.4281], ["Ta", 0.7693, 0.7382, 0.5143], ["Ta", 0.6676, 0.4259, 0.8022], ["Ta", 0.0706, 0.1674, 0.6313], ["O", 0.292, 0.814, 0.812], ["O", 0.7842, 0.5288, 0.3945], ["Ta", 0.3522, 0.8771, 0.7395], ["Ta", 0.019, 0.9458, 0.7403], ["Ta", 0.7506, 0.6076, 0.3298], ["O", 0.3223, 0.7825, 0.3381], ["O", 0.8333, 0.1138, 0.4272], ["Ta", 0.43, 0.5654, 0.4461], ["O", 0.5937, 0.7023, 0.4812], ["O", 0.0769, 0.7935, 0.7306], ["O", 0.0099, 0.3098, 0.5288], ["O", 0.1623, 0.7025, 0.2456], ["O", 0.7045, 0.5485, 0.5065], ["O", 0.6413, 0.2103, 0.3834], ["O", 0.5158, 0.7351, 0.63], ["O", 0.2098, 0.3128, 0.5937], ["Ta", 0.7078, 0.1332, 0.8405], ["O", 0.5385, 0.9532, 0.7569], ["Ta", 0.1663, 0.9724, 0.391], ["O", 0.0626, 0.2882, 0.6843], ["Ta", 0.6832, 0.7641, 0.8071], ["O", 0.1567, 0.7303, 0.6088], ["O", 0.2338, 0.8827, 0.5249], ["Ta", 0.941, 0.5972, 0.721], ["O", 0.9246, 0.4805, 0.5625], ["Ta", 0.7349, 0.0111, 0.7376], ["Ta", 0.8486, 0.2806, 0.5774], ["Ta", 0.9725, 0.5749, 0.4164], ["O", 0.6842, 0.6173, 0.2604], ["O", 0.7229, 0.1954, 0.526], ["O", 0.5552, 0.0103, 0.464], ["O", 0.7598, 0.8777, 0.232], ["O", 0.7727, 0.185, 0.7706], ["O", 0.454, 0.5896, 0.3723], ["O", 0.1796, 0.9235, 0.3215], ["Ta", 0.0596, 0.6665, 0.5472], ["O", 0.2564, 0.5554, 0.6527], ["O", 0.9204, 0.0488, 0.7456], ["O", 0.0328, 0.5012, 0.7207], ["O", 0.8894, 0.8553, 0.6799], ["O", 0.41, 0.4638, 0.5224], ["H", 0.619, 0.8185, 0.262], ["H", 0.7618, 0.7894, 0.2366], ["H", 0.5863, 0.5709, 0.2503], ["H", 0.8516, 0.9548, 0.2405], ["H", 0.8722, 0.2413, 0.9209], ["H", 0.4373, 0.9494, 0.8528], ["H", 0.9142, 0.6727, 0.8134], ["H", 0.1588, 0.6485, 0.903]]}, "definitions": "The barrier for holes is the channel's valence edge less the insulator's, and that for electrons is the insulator's conduction edge less the channel's. By our own rule, the glass's valence edge passes over one filled level for every 20 anions, which in oxides usually puts it 0.2 to 0.7 eV under the highest, and with nitrogen can put it further. Its conduction edge passes over up to as many empty levels that are spread over fewer than ten atoms.", "run_times": ["r²SCAN and HSE06 on the channel in our DFT code, 2 runs (3 to 12 atoms): 22 to 28 s each on 16 vCPUs (AMD EPYC, Intel Xeon).", "melt, quench and vibrations of the glass with PET-MAD, 6 runs (98 atoms): 900 to 1,981 s each on 4 vCPUs (AMD EPYC, Intel Xeon).", "r²SCAN relaxation of the glass in our DFT code, 6 runs (98 atoms): 135 to 507 s each on 16 vCPUs (AMD EPYC, Intel Xeon).", "levels of the glass in our DFT code, once with HSE06 and twice with dielectric-dependent PBE0, 6 runs (98 atoms): 205 to 414 s each on 16 vCPUs (AMD EPYC).", "melt and quench of the film with PET-MAD, 16 runs (117 atoms): 723 to 2,313 s each on 4 vCPUs (AMD EPYC, Intel Xeon).", "relaxation of the sheet on the film with PET-MAD and D3, 16 runs (153 atoms): 281 to 653 s each on 4 vCPUs (AMD EPYC, Intel Xeon).", "r²SCAN+rVV10 relaxation of the stack in our DFT code, 16 runs (153 atoms): 56 to 257 s each on 16 vCPUs (AMD EPYC, Intel Xeon)."]}